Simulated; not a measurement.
{"formula": "V3GaCN", "space_group": "P-3m1", "property": "Bader charges", "method": {"name": "r²SCAN, with Bader's analysis of the density", "program": "our DFT code", "known_error": "In our tests on over 100 crystals, our DFT code's and VASP's mean charges of an element differed by 0.01 e in the median, and by about 0.3 e at most, in perchlorates, where our DFT code's match a calculation with all the electrons."}, "notes": ["Sites are numbered by element in the order of the structure's list, and are given only where an element's atoms differ by 0.05 e or more.", "A Bader charge is not an oxidation state: in a salt it's usually smaller, and in an alloy it also counts how the atoms share the space.", "Our own script averages the atoms' charges, and gives any maximum of the density on a bond between two like atoms of a non-metal or metalloid to those atoms.", "Electrons between the atoms, as in an electride, count as an atom's unless the density has a maximum there.", "The remaining notes are on the crystal's structure and ground state.", "r²SCAN can give a metal moments that are too large, or that the real one lacks, and can choose the wrong order."], "caution": "The crystal's structure or ground state is in some doubt; see the notes after the results.", "values": {"mean_charges_e": {"V": 1.35, "Ga": -0.64, "C": -1.7, "N": -1.71}, "charges_of_unlike_sites_e": {"V1": 1.66, "V2": 1.56, "V3": 1.23, "V4": 1.22}, "mean_basin_volumes_Å3": {"V": 8.9, "Ga": 18.0, "C": 10.5, "N": 10.1}}, "structure": {"cell": {"a": 2.918, "c": 17.696}, "sites": [["V", "1a", 0, 0, 0], ["V", "1b", 0, 0, 0.5], ["V", "2d", "1/3", "2/3", 0.1308], ["V", "2d", "1/3", "2/3", 0.3706], ["Ga", "2c", 0, 0, 0.2511], ["C", "2d", "1/3", "2/3", 0.5697], ["N", "2d", "1/3", "2/3", 0.9316]], "relaxed_in": "r²SCAN", "starting_structure": "a calculated one from the Open Quantum Materials Database"}, "ground_state": {"method": "r²SCAN", "program": "our DFT code", "energy_above_hull_meV_per_atom": 54, "magnetic_order": "antiferromagnetic"}, "notes_on_the_results": {"notes": ["The remaining notes are on the crystal's structure and ground state.", "In its magnetic order, a distortion strains the crystal by up to 0.5% and shifts atoms by up to 0.02 Å, which is averaged out in the structure that is given."]}, "run_times": {"this_property": ["Our DFT code, r²SCAN single point with Bader charges (24 atoms, 576 k-points, spin-polarised): 5.0 min on 16 vCPUs (AMD EPYC)."]}}